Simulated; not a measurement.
{"formula": "NaTl2NpCl6", "space_group": "C2/m", "property": "magnetic ground state among collinear orders", "method": {"name": "r²SCAN+rVV10", "program": "dft", "known_error": "On compounds of Ce, Yb and the actinides in our tests, it told rightly whether a magnet has a net moment or is an antiferromagnet in 29 of 41, and gave moments to 30 of 43 that have no magnetic order."}, "notes": ["The moments are spins alone, and a site's is that within a sphere whose radius is about 0.4 of its atom's shortest bond.", "The values with spin–orbit coupling rest on a further run, with no atom moved and the spins started along c. All the others leave it out. A small change in an actinide's spin doesn't show that the coupling matters little.", "A partly filled 5f shell has several states in r²SCAN, and a calculation can end in one that is up to 0.1 eV per atom above the lowest, with another gap and another ranking of the magnetic orders.", "The moments on neptunium are the spins alone, without the orbital moment, which opposes the spin and is usually as large or larger. The real moments on neptunium, and their order, may be quite different, or they may vanish.", "r²SCAN puts the filled 5f levels of neptunium too high and the empty ones too low, so the real gap may be much wider than r²SCAN's, as it was by 1.5 to 2 eV in our tests of three dioxides.", "With spin–orbit coupling a gap in r²SCAN+rVV10 is usually too narrow, so it needn't be nearer the real one than the gap without."], "caution": "Some of these results are doubtful; see the notes after them.", "structure": {"cell": {"a": 12.775, "b": 7.355, "c": 7.649, "beta": 125.16}, "sites": [["Na", "2a", 0, 0, 0], ["Tl", "4i", 0.259, 0, 0.7809], ["Np", "2d", 0, 0.5, 0.5], ["Cl", "4i", 0.2483, 0, 0.3493], ["Cl", "8j", 0.0604, 0.249, 0.8083]], "relaxed_in": "r²SCAN+rVV10", "starting_structure": "a calculated one from the Alexandria database"}, "values": {"magnetic_order": "antiferromagnetic", "kind_of_order_is_decided_in_this_method": false, "net_moment_μB_per_formula_unit": 0.0, "site_moments_μB": {"Np": [3.67, -3.67]}, "with_spin_orbit": {"sizes_of_spin_moments_μB": {"Np": 3.54}}, "without_it_on_the_same_k_points": {"sizes_of_spin_moments_μB": {"Np": 3.67}}, "list_of_orders": [{"order": "parallel spins", "energy_meV_per_magnetic_atom": 0}, {"order": "spins opposed in none of the Np–Np pairs at 7.43 Å and all at 7.45 Å", "energy_meV_per_magnetic_atom": 0.1}, {"order": "the ground state's order (spins opposed in 2/3 of the Np–Np pairs at 7.43 Å and half at 7.45 Å)", "energy_meV_per_magnetic_atom": 0.2}, {"order": "spins opposed in 2/3 of the Np–Np pairs at 7.43 Å and all at 7.45 Å", "energy_meV_per_magnetic_atom": 0.3}]}, "ground_state": {"method": "r²SCAN+rVV10", "program": "dft", "energy_above_hull_meV_per_atom": 35}, "notes_on_the_results": {"notes": ["By their coarse meshes of k-points, the list's energies can be several meV off.", "The magnetic order is undecided, since the orders that were compared may have ended in different structures or states. The values are for the one that ends lowest. Spins are opposed in all of the Np–Np pairs at 7.36 Å and in half at 7.37 Å. The spins form alternating (1 1 −1) layers, 5.3 Å apart. With its spins parallel, the net moment is 4.00 μB per formula unit, which counts the spin outside the spheres too.", "This is the lowest state found from five collinear starts. The list's distances and energies, per Np, are from rougher runs with fewer k-points, on the structure relaxed from parallel spins. With the two compared states relaxed and with the full k-points, this state lies 29 meV per Np below parallel spins. The list leaves out further states, from +0.4 up.", "This order ends lower than in the list, after a relaxation that strains the crystal by up to 2.0% and shifts atoms by up to 0.07 Å.", "The spins lie far apart for so large a coupling. So the final difference probably comes from a distortion or a state that only one of the orders reached."]}}